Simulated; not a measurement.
{"property": "core-level binding energies and their shifts (XPS)", "surface": "GaAs(110), with one OH on each top Ga and one H on each top As", "species": "What this step leaves on the surface.", "step": "First ligand exchange, on GaAs(110), with one OH on each top Ga and one H on each top As: WF₆ binds at O–H and loses F as HF", "equation": "O–H* + WF₆ → O–WF₅* + HF", "notation": "A star marks what is bound to the surface.", "molecules": ["WF₆, tungsten hexafluoride", "HF, hydrogen fluoride"], "structure_from": "r²SCAN+rVV10 in our DFT code relaxed it, after a search with a learned potential. In that functional the step's energy is -0.75 eV, where a negative one is downhill. That doesn't show that the step occurs, and the product may have lower forms.", "series": ["Core levels after a step on several surfaces: WF₆ binds at X–H and loses F as HF, changing the surface"], "slab": "The slab was cut from the bulk crystal, with 5 atomic layers and the same ending on its back. That and the lowest 2 atomic layers are held. The best arrangements from annealing with the learned potential PET-MAD-S were at most 0.01 eV lower in DFT. Here its cell has 30 Ga, 30 As, 12 O, 23 H, W and 5 F in all, on 1.35 nm², which makes 0.74 of the added species per nm². The clean face is metastable, as a rearranged form of a slab of 96 atoms lies about 0.8 eV lower in r²SCAN+rVV10.", "definition": "A binding energy is the energy that takes one electron out of that atom's core shell, with the other electrons relaxed and the nuclei held, as in the main line of an X-ray photoelectron spectrum (XPS). It counts from the clean face's vacuum level, with the substrate's own lines held where they are on the clean face, as spectra are aligned in practice. A measured spectrum counts from the sample's Fermi level, and so lies several eV lower, so it's the distances between the lines here, the substrate's included, that compare with one. A shift is this line less the other, so that a positive one is a higher binding energy. Its initial-state part is the change in the depth of the shell's Kohn–Sham level without a hole, and its final-state part is the rest, which is negative where the hole is better screened. Satellites, multiplets and vibrations are left out.", "method": "Plane-wave PAW DFT in VASP 6.6.1, in r²SCAN, HSE06 and PBEsol, all on that one structure, with a cutoff of 450 eV, real-space projectors, Gaussian smearing of 0.05 eV, a shifted 2×2 mesh, and the Coulomb kernel cut off across the vacuum. The PAW files are Ga_d, As_GW, O, H, W_sv_GW and F. Each energy is the difference of two self-consistent total energies, with and without the hole (ΔSCF). The hole is spherical and has no spin, and the rest of the core is frozen. The runs have no spin. The electron leaves the slab. Our own classical correction turns the thin slab, with a hole in every cell, into a thick solid with one hole. It treats the hole as a charge in a layered dielectric (after Komsa and Pasquarello, Phys. Rev. Lett. 110, 095505, 2013), whose permittivity is the slab's own answer to a field in r²SCAN. With a hole the bands' fillings are held, with few or no empty bands, so VASP's warnings of too few bands and of their order are expected. The energy is minimised until a step gains under 3 meV, or for at most 16 steps (twice, if those still gain over 30), in PBEsol from the ground state's orbitals, and then in each other functional from the last one's. That aims at the state which grows out of the ground state, though where the hole pulls an empty level down, electrons can drift into it. HSE06 took one point of that mesh, plus r²SCAN's change from there to the whole mesh. Charges are Bader's, from critic2, and count the hole's own. They're only a rough guide to a shift, since a hole makes its atom's basin swell, and the border between two atoms of one element moves easily. So a species' gain of Bader electrons overstates what the hole draws from the slab, most of all where its atom is bonded to the surface. A bond here is a distance within about 0.4 Å of the sum of two covalent radii.", "scale": "The calculation gives only differences, so each functional is made to match one measured line of each element, which no shift depends on: W 4f7/2 at 31.4 eV from the Fermi level in tungsten (as given by the X-Ray Data Booklet), with HSE06 made to match r²SCAN on a smaller cell of it; F 1s at 694.31 eV in HF gas (as given by Beach, 1985); O 1s at 539.9 eV in H2O gas (as given by Ozaki et al., 2016); As 3d5/2 at 41.7 eV from the Fermi level in arsenic (as given by the X-Ray Data Booklet), with HSE06 made to match r²SCAN on AsH3 gas instead; Ga 2p3/2 at 1116.4 eV from the Fermi level in gallium (as given by the X-Ray Data Booklet), with HSE06 made to match r²SCAN on GaMe3 gas instead. ", "known_errors": "Our lab check was on bare and ended faces of Si, Ge, diamond and SiC, small organic molecules on Si and Ge, and bare III–V faces. r²SCAN missed 31 measured shifts between two lines of one element in one sample by 0.12 eV on average, or 25% of their mean size (HSE06 by 0.12 eV and PBEsol by 0.14 eV), and by 0.6 at most, and had the right sign in 24 of the 25 of 0.2 eV or more. It missed 6 distances between lines of unlike elements by 0.17 eV on average, or 0.06% (HSE06 by 0.16 eV and PBEsol by 0.24 eV), and by 0.3 at most. In a change of those from one species or surface to another it missed by 0.23 eV, or 25% of the changes' mean size. That met our own marks. It had no case like this one, with such a species on this sort of substrate, so these values' errors may be larger. A transition metal's own line in a compound is less sure: r²SCAN missed 6 measured shifts of Ti, Cr, Fe and Co between gases by 0.45 eV on average, or 18% (HSE06 by 0.30 eV). The scale of W, As and Ga is set in a metallic crystal, and carries over to other materials less well. On such scales r²SCAN's binding energies of gases were off from measurements by -0.1 to +0.1 eV for Sn, -1.2 to -0.3 eV for Ti, -1.1 to -0.3 eV for Cr, +0.3 to +0.4 eV for Fe and +0.2 to +0.9 eV for Co (at most 0.3%), and no other element was tested. A distance between such a line and another element's has that error too, and shifts between like compounds should be surer. On the molecules by which we chose the PAW files, r²SCAN's shifts differed on average from those of all-electron PySCF, whose whole core relaxes, by 0.07 eV for W (1%; 4 molecules; 0.03 eV in the final-state part alone), 0.03 eV for F (3%; 8 molecules; 0.01 eV in the final-state part alone), 0.03 eV for O (2%; 8 molecules; 0.05 eV in the final-state part alone), 0.07 eV for As (3%; 3 molecules; 0.03 eV in the final-state part alone) and 0.04 eV for Ga (2%; 4 molecules; 0.29 eV in the final-state part alone). In tests on a few insulators and semiconductors, a line moved by 0.03 eV on average and 0.16 at most with the holes twice as far apart, at the same coverage (21 holes, in PBEsol); by 0.03 eV on average and 0.10 at most with a thicker slab (9 holes, in PBEsol); by 0.01 eV on average and 0.08 at most with a finer k-mesh (15 holes, in PBEsol); by 0.03 eV on average and 0.13 at most with a cutoff of 600 eV and exact projectors (9 holes, in r²SCAN). Between our thin slabs of one compound, the distance of the substrate's own lines from each other varies by up to about 0.4 eV (0.7 in SrTiO₃). No shift of a surface species from a free molecule was checked against measurements, and such a one also has the error of the face's vacuum level. The lines are for this coverage, and include the field of the species in the other cells. In three PBEsol tests outside metals, a quarter of the coverage moved a line by 0.14 to 0.37 eV, or 14 to 27% of the species' change to the vacuum level. A line also depends on its structure: bonds 0.02 Å shorter moved one molecule's Hf 4f by 0.22 eV.", "substrate": {"about": "Its own lines are of a hole on one atom near the clean slab's middle, which is only 5 Å under its outermost atoms, moved by their initial-state shifts to the mean of that element's atoms there.", "binding_energy_eV": {"Ga 2p3/2": {"r²SCAN": 1121.82, "HSE06": 1121.91, "PBEsol": 1121.65}, "As 3d5/2": {"r²SCAN": 45.8, "HSE06": 45.9, "PBEsol": 45.85}}, "electronic_permittivity_in_the_slab's_middle_in_r²SCAN": 10.1, "change_of_the_vacuum_level_from_the_clean_face's_in_r²SCAN_eV": 0.71}, "lines": [{"line": "W 4f7/2", "atom": "W1", "which_is": "W in F5W, bonded to 5 F, and to O of the surface", "atoms_like_it_with_itself": 1, "bond_lengths_ang": {"F": [1.84, 1.85, 1.87, 1.87, 1.89], "surface O": [1.79]}, "height_over_the_clean_face's_outermost_heavy_atom_ang": 1.6, "doubt": "Its energy was slow to settle, probably as electrons drifted into a level that the hole pulls down. So every functional's value may include some or all of that transfer, and a measured line may be split, or lie higher. The functionals differ by over 1 eV, which is far more than usual.", "binding_energy_eV": {"r²SCAN": 41.11, "HSE06": 41.74, "PBEsol": 40.54}, "shifts": [{"from": "free WF6's W bonded to 6 F", "eV": {"r²SCAN": -4.76, "HSE06": -4.7, "PBEsol": -4.64}, "initial-state_part_in_r²SCAN_eV": -1.74, "final-state_part_in_r²SCAN_eV": -3.02}], "in_r²SCAN": {"bader_charge_without_and_with_the_hole_e": [3.34, 3.09], "species'_gain_of_bader_electrons_with_the_hole": 0.79, "correction_for_the_hole's_images_already_included_eV": 2.36}}, {"line": "F 1s", "atom": "F2", "which_is": "F in F5W, bonded to W", "atoms_like_it_with_itself": 1, "bond_lengths_ang": {"W": [1.87]}, "height_over_the_clean_face's_outermost_heavy_atom_ang": 3.4, "doubt": "Its energy was slow to settle, probably as electrons drifted into a level that the hole pulls down. So every functional's value may include some or all of that transfer, and a measured line may be split, or lie higher. ", "binding_energy_eV": {"r²SCAN": 689.71, "HSE06": 689.8, "PBEsol": 689.68}, "shifts": [{"from": "free WF6's F bonded to W", "eV": {"r²SCAN": -3.68, "HSE06": -3.65, "PBEsol": -3.66}, "initial-state_part_in_r²SCAN_eV": -2.08, "final-state_part_in_r²SCAN_eV": -1.6}], "in_r²SCAN": {"bader_charge_without_and_with_the_hole_e": [-0.62, 0.05], "species'_gain_of_bader_electrons_with_the_hole": 0.4, "correction_for_the_hole's_images_already_included_eV": 2.92}}, {"line": "F 1s", "atom": "F3", "which_is": "F in F5W, bonded to W", "atoms_like_it_with_itself": 4, "bond_lengths_ang": {"W": [1.85]}, "height_over_the_clean_face's_outermost_heavy_atom_ang": 2.2, "doubt": "Its energy was slow to settle, probably as electrons drifted into a level that the hole pulls down. So every functional's value may include some or all of that transfer, and a measured line may be split, or lie higher. ", "binding_energy_eV": {"r²SCAN": 690.42, "HSE06": 690.5, "PBEsol": 690.36}, "shifts": [{"from": "free WF6's F bonded to W", "eV": {"r²SCAN": -2.97, "HSE06": -2.95, "PBEsol": -2.98}, "initial-state_part_in_r²SCAN_eV": -1.41, "final-state_part_in_r²SCAN_eV": -1.56}], "in_r²SCAN": {"bader_charge_without_and_with_the_hole_e": [-0.61, 0.05], "species'_gain_of_bader_electrons_with_the_hole": 0.29, "range_of_the_like_atoms'_initial-state_shifts_from_this_one_eV": [-0.05, 0.14], "correction_for_the_hole's_images_already_included_eV": 2.79}}, {"line": "O 1s", "atom": "O4", "which_is": "surface O bonded to Ga, and to W of the species", "atoms_like_it_with_itself": 1, "bond_lengths_ang": {"Ga": [1.89], "species W": [1.79]}, "height_over_the_clean_face's_outermost_heavy_atom_ang": -0.1, "doubt": "Its energy was slow to settle, probably as electrons drifted into a level that the hole pulls down. So every functional's value may include some or all of that transfer, and a measured line may be split, or lie higher. ", "binding_energy_eV": {"r²SCAN": 536.46, "HSE06": 536.58, "PBEsol": 536.44}, "in_r²SCAN": {"bader_charge_without_and_with_the_hole_e": [-1.07, -0.69], "correction_for_the_hole's_images_already_included_eV": 2.63}}], "agreement_of_the_functionals": {"shifts_whose_sign_they_agree_on": 3, "shifts_whose_sign_they_disagree_on": 0, "their_mean_span": "0.06 eV, or 2% of the shifts' mean size"}, "clean_face's_top_atoms'_binding_energies_in_r²SCAN_eV": ["O bonded to H and Ga, 0.0 Å deep: 535.69"], "structure": {"about": "In Å, with z along the outward normal. The atoms with lines are numbered, and the rest of the species and the slab's nearest atoms follow.", "cell_ang": [[11.98, 0.0, 0.0], [0.0, 11.295, 0.0], [0.0, 0.0, 25.0]], "atoms": ["W1 0.00 0.00 0.00", "F2 -0.35 -0.48 1.78", "F3 -0.15 1.76 0.57", "O4 0.21 0.52 -1.70", "F 1.80 -0.04 0.38", "F 0.08 -1.82 -0.42", "F -1.87 -0.10 -0.23", "Ga 0.16 1.65 -3.22", "H -3.57 0.30 -1.07", "H -1.95 -1.75 -2.02", "H 2.23 -1.76 -1.98", "O -4.31 0.49 -1.66", "H 0.27 -4.92 -0.85", "O 4.26 0.40 -1.69", "Ga 0.13 -4.05 -3.04", "As 0.14 0.19 -5.15", "As 2.18 2.98 -3.17", "As -1.89 2.95 -3.15", "As -1.88 -2.65 -3.22", "As 2.16 -2.69 -3.17"]}, "run_times": ["the ground state of a slab in VASP, in PBEsol and then r²SCAN, with its answer to a field (101 atoms): 2,789 s on 16 vCPUs (AMD EPYC).", "the ground state of a slab in VASP, in PBEsol and then r²SCAN and then HSE06 (101 atoms): 1,774 s on 16 vCPUs (AMD EPYC).", "a core hole of a slab in VASP, in PBEsol and then r²SCAN, 4 runs (101 atoms): 919 to 1,254 s each on 16 vCPUs (AMD EPYC, Intel Xeon).", "a core hole of a slab in VASP, in PBEsol and then r²SCAN and then HSE06, 4 runs (101 atoms): 1,631 to 2,231 s each on 16 vCPUs (AMD EPYC, Intel Xeon)."]}